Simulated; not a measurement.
{"formula": "ZrS3", "space_group": "P2_1/m", "property": "shifts of the vibrations at Γ with pressure", "method": {"name": "harmonic modes at Γ, from force constants by displacements in r²SCAN+rVV10, in cells with 2% less and more volume, with the shape and atoms relaxed", "program": "The DFT code, with our own scripts for the modes and their slopes", "known_error": "In our tests on 14 insulators without moments, half of 62 measured slopes, all under 10 cm⁻¹ per GPa, were met within 0.4, and nine in ten within 1.1."}, "notes": ["A Grüneisen parameter is −d ln ν/d ln V, and a slope is that times the frequency over the bulk modulus, both at zero pressure and 0 K.", "In our tests, two codes' Grüneisen parameters differed by up to 0.15 for lines above 170 cm⁻¹, and mostly by up to 0.4 for those from 90 to 150, and none under 90 was compared. For a line near 90 cm⁻¹ that pressure softens fast, they were −5.9 and −4.4.", "Polar modes are taken at their transverse frequencies.", "The cell's angles change too, so the axes' changes needn't add up to the volume's.", "The remaining notes are on the crystal's structure and ground state.", "The gap in r²SCAN+rVV10 is typically 20 to 30% too narrow, by our tests."], "values": {"highest_mode_slope_cm-1_per_GPa": -0.2, "highest_mode_gruneisen_parameter": -0.01, "least_gruneisen_parameter_of_modes_from_50_cm-1": -0.05, "modes": [{"frequency_cm-1": 83, "symmetry": "Ag", "allowed_in": "Raman", "gruneisen_parameter": 1.6, "slope_cm-1_per_GPa": 3.4, "kinetic_energy_and_motion": "S 74%, Zr 26%; shifts S₂ groups"}, {"frequency_cm-1": 120, "symmetry": "Ag", "allowed_in": "Raman", "gruneisen_parameter": 1.1, "slope_cm-1_per_GPa": 3.6, "kinetic_energy_and_motion": "S 56%, Zr 44%"}, {"frequency_cm-1": 150, "symmetry": "Ag", "allowed_in": "Raman", "gruneisen_parameter": 1.7, "slope_cm-1_per_GPa": 6.6, "kinetic_energy_and_motion": "Zr 51%, S 49%"}, {"frequency_cm-1": 238, "symmetry": "Bg", "allowed_in": "Raman", "gruneisen_parameter": 0.86, "slope_cm-1_per_GPa": 5.4, "kinetic_energy_and_motion": "S 57%, Zr 43%; shifts S₂ groups"}, {"frequency_cm-1": 273, "symmetry": "Ag", "allowed_in": "Raman", "gruneisen_parameter": 0.39, "slope_cm-1_per_GPa": 2.8, "kinetic_energy_and_motion": "S 76%, Zr 24%"}, {"frequency_cm-1": 284, "symmetry": "Ag", "allowed_in": "Raman", "gruneisen_parameter": 0.54, "slope_cm-1_per_GPa": 4.0, "kinetic_energy_and_motion": "S 75%, Zr 25%"}, {"frequency_cm-1": 318, "symmetry": "Ag", "allowed_in": "Raman", "gruneisen_parameter": 0.41, "slope_cm-1_per_GPa": 3.4, "kinetic_energy_and_motion": "S 78%, Zr 22%; stretches Zr–S"}, {"frequency_cm-1": 323, "symmetry": "Ag", "allowed_in": "Raman", "gruneisen_parameter": 1.1, "slope_cm-1_per_GPa": 9.4, "kinetic_energy_and_motion": "S 92%; stretches Zr–S"}, {"frequency_cm-1": 533, "symmetry": "Bu", "allowed_in": "infrared", "gruneisen_parameter": -0.05, "slope_cm-1_per_GPa": -0.7, "kinetic_energy_and_motion": "S 99%; stretches S–S"}, {"frequency_cm-1": 537, "symmetry": "Ag", "allowed_in": "Raman", "gruneisen_parameter": -0.01, "slope_cm-1_per_GPa": -0.2, "kinetic_energy_and_motion": "S 99%; stretches S–S"}], "other_modes_as_cm-1_and_gruneisen_parameter": [[97, 1.1], [99, 1.1], [137, 1.1], [142, 1.2], [218, 0.43], [233, 0.29], [236, 1.0], [242, 0.62], [276, 0.28], [298, 0.91], [349, 0.28]], "bulk_modulus_GPa": 38, "percent_change_of_axes_for_1_percent_of_volume": {"a": 0.24, "b": 0.12, "c": 0.65}}, "structure": {"cell": {"a": 5.147, "b": 3.637, "c": 9.014, "beta": 97.38}, "sites": [["Zr", "2e", 0.2153, 0.25, 0.3453], ["S", "2e", 0.0274, 0.25, 0.8284], ["S", "2e", 0.626, 0.25, 0.8316], ["S", "2e", 0.7375, 0.25, 0.4456]], "relaxed_in": "r²SCAN+rVV10", "starting_structure": "a calculated one from the Materials Project"}, "ground_state": {"method": "r²SCAN+rVV10", "program": "dft", "energy_above_hull_meV_per_atom": 0, "magnetic_order": "none"}, "notes_on_the_results": {"notes": ["A separate calculation of its harmonic spectrum, by frozen waves, found no imaginary mode at its own wavevectors."]}, "run_times": {"this_property": ["r²SCAN+rVV10 relaxation in a fixed cell, 7 runs (8 atoms, 210 k-points): from 11 s (1 step) to 27 s (5 steps) on 16 vCPUs, summing to 2.0 min.", "r²SCAN+rVV10 finite-difference Γ-point phonons with their ground state, 3 runs (8 atoms, 96 k-points): 80 s to 2.3 min each on 16 vCPUs (AMD EPYC), summing to 5.8 min.", "Together these used 2.1 vCPU-hours."]}}